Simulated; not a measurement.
{"formula": "AuI", "space_group": "P4_2/ncm", "property": "an error bar on a formation energy", "method": {"name": "BEEF-vdW's ensemble, starting from the crystal as relaxed in r²SCAN+rVV10", "program": "VASP 6.6.1", "settings": {"compare": "elements"}, "run_in": "BEEF-vdW", "as_run": ["Energies in BEEF-vdW, by VASP. Each spread is one standard deviation over its ensemble of functionals, with the structures and densities held.", "The crystal was relaxed again in BEEF-vdW, and its volume grew by 32.5%."], "by_quantity": ["formation energy: BEEF-vdW, with its ensemble's spread"], "in_general": "The crystal, its elements and competing phases are relaxed in BEEF-vdW, which has an ensemble of variants (Wellendorff et al., 2012). All variants are GGAs with the same dispersion, so their spread misses shared errors. Of our 124 nonmagnetic compounds, 65% had a measured enthalpy within one spread. BEEF-vdW's formation enthalpies averaged 0.18 eV per atom too shallow for insulators, 0.12 for carbides, nitrides and borides, and about right for intermetallics. VASP gives the energies, their parts, forces and stresses, and ASE makes the ensemble's members from the parts. Our own scripts step the structures to their minima, take differences between phases, and work out the members' spread and shares."}, "notes": ["Energies in BEEF-vdW, by VASP. Each spread is one standard deviation over its ensemble of functionals, with the structures and densities held.", "It wasn't set against any competing phase."], "caution": "Some of these results are doubtful; see the notes after them.", "structure": {"origin_choice": 2, "cell": {"a": 4.249, "c": 14.137}, "sites": [["Au", "4c", 0, 0, 0.5], ["I", "4e", 0.25, 0.25, 0.1528]], "relaxed_in": "r²SCAN+rVV10", "starting_structure": "a measured one from the Crystallography Open Database"}, "values": {"formation_energy_in_BEEF-vdW_in_eV_per_atom": "-0.118 (relaxed again to an a axis 21% longer than its ground state's)", "spread_of_the_formation_energy_over_BEEF-vdW's_ensemble_in_eV_per_atom": "0.111 (relaxed again to an a axis 21% longer than its ground state's)"}, "notes_on_the_results": {"notes": ["The crystal was relaxed again in BEEF-vdW, and its volume grew by 32.5%.", "Formation energy: −0.118 eV per atom, with a spread of 0.111, from fcc Au (space group Fm-3m) and solid I₂ (space group Cmce).", "In BEEF-vdW the crystal relaxed again to an a axis 21% longer than its ground state's. So a difference from a value for the ground state's structure may be partly the structure's."], "on_the_method": {"uncertainty_of_the_calculation": {"formation energy": "0.11 eV per atom"}}}, "run_times": {"this_calculation": ["VASP, BEEF-vdW single point (8 atoms, 18 k-points, light settings): 30 s on 16 vCPUs (AMD EPYC).", "The learned potential PET-OMat, finite-difference Hessian to precondition DFT's relaxation, 3 runs (8 atoms): 7 to 9 s each on 4 vCPUs (Intel Xeon), summing to 23 s.", "VASP, BEEF-vdW relaxation, 3 runs (8 atoms): from 3.5 min (16 k-points, 6 steps) to 7.3 min (18 k-points, 10 steps) on 16 vCPUs (AMD EPYC), summing to 15 min.", "VASP, BEEF-vdW single point with its error ensemble, 3 runs: from 13 s (1 atom, 18×18×18 k-mesh) to 1.7 min (8 atoms, 64 k-points) on 16 vCPUs (AMD EPYC), summing to 2.4 min.", "Together these used 4.7 vCPU-hours."]}}